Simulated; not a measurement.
{"formula": "PdPtZn", "space_group": "Cmcm", "property": "optical response and colour of a metal", "method": {"name": "r²SCAN", "program": "dft", "known_error": "In our tests on 21 metals, its reflectance near 633 nm missed the measured one by 4 percentage points in the median, but by 19 to 28 in copper, TiN and AuAl₂, and in an earlier test by 38 in VN."}, "notes": ["The spectrum is that of independent particles, without local fields or spin–orbit coupling. The free electrons' damping isn't calculated, but taken as 0.1 eV. The transitions between bands are smeared by 0.1 eV, and their lifetimes, which would smooth peaks and dips, are left out.", "A reflectance is a flat surface's at normal incidence, and the colour is that of its mirror reflection in daylight. They and ε are means over polarisations. The film is free-standing and has that mean ε, and the sunlight is AM1.5G. The sphere is far smaller than the wavelength, and a value for a range is a mean over photon energy.", "The lowest plasmon is taken as the first energy at which ε₁ rises through zero with an ε₂ under 2, or under 5 if that zero is sharp."], "values": {"unscreened_plasma_energy_of_free_electrons_eV": 6.78, "least_unscreened_plasma_energy_over_polarisations_eV": 6.67, "polarisation_of_plasmon_and_onset": "none, as they are those of the mean ε", "lowest_plasmon_eV": null, "interband_onset_eV": null, "reflectance_percent": {"450 nm": 55, "550 nm": 59, "633 nm": 62, "650 nm": 62}, "permittivity_at_633_nm": {"ε1": -7.1, "ε2": 17}, "interband_ε2": {"0.5 eV": 34, "0.75 eV": 23, "1 eV": 20, "1.25 eV": 19, "1.5 eV": 18, "2 eV": 16, "3 eV": 9.4, "5 eV": 5.5}, "plasmonic_quality_−ε1/ε2_at_633_nm": 0.43, "colour_CIELAB": {"L*": 81, "a*": 0, "b*": 4, "C*": 4}, "sunlight_absorbed_by_an_opaque_piece_percent": 33, "daylight_through_a_10_nm_film_percent": 27, "width_of_hyperbolic_range_eV": 0.0, "absorption_of_a_small_sphere_in_water_um2_per_um3": {"400 to 700 nm": 21, "700 to 1350 nm": 5.2}, "mean_interband_ε2_from_800_to_2500_nm": 22}, "structure": {"cell": {"a": 4.016, "b": 10.692, "c": 4.011}, "sites": [["Pd", "4c", 0, 0.0932, 0.25], ["Pt", "4c", 0, 0.4067, 0.25], ["Zn", "4c", 0, 0.7505, 0.25]], "relaxed_in": "r²SCAN", "starting_structure": "a calculated one from the Alexandria database"}, "ground_state": {"method": "r²SCAN", "program": "dft", "energy_above_hull_meV_per_atom": 7, "magnetic_order": "none"}, "notes_on_the_results": {"notes": ["The free electrons' plasma energy is 6.78 eV (6.7 along a, 6.7 along b and 6.9 along c). The mean ε₁ first rises through zero at 5.08 eV, but with an ε₂ of 5.5 that is too damped to count as a plasmon. The mean ε has no plasmon up to 24 eV.", "The mean ε₂ of the transitions between bands is already over 1 at 0.3 eV, the lowest energy that is looked at, so no onset is given.", "At 633 nm, by axis, ε is −9.8 + 15i along a, −1.1 + 19i along b and −10 + 15i along c. Depending on the polarisation, it reflects 65% along a, 54% along b and 66% along c, a contrast of 11 points by the unrounded values.", "The absorption of a small sphere of it in water has no strong, clear peak between 0.5 and 5 eV, but rises to 70 μm² per μm³ by 5 eV. The sphere's plasmon needs ε₁ near −3.5 and a small ε₂.", "From 4.95 eV to 6.20 eV, ε₁ is negative for one polarisation and positive for another, and that is the widest of several such stretches. But to count as hyperbolic it has to be larger in size than ε₂ in both, and no such range is 0.05 eV wide. Within that stretch it comes nearest at 5.78 eV, where ε is 0.86 + 6.2i along a, −0.74 + 5.4i along b and 0.66 + 6.3i along c."]}, "run_times": {"this_property": ["r²SCAN single point with independent-particle optics (6 atoms, 672 k-points, 336-point k-mesh for the optics, 98 bands, k·p interpolation between the k-points): 2.2 min on 4 vCPUs (Intel Xeon)."]}}